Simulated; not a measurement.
{"formula": "Rb6AgI5", "space_group": "C2/m", "property": "orbital make-up of the electronic states", "method": {"name": "r²SCAN+rVV10, with Löwdin's projections of the states", "program": "our DFT code", "known_error": "In our tests on 61 crystals, our DFT code and VASP agreed within 0.05 eV on a centre and 1 point on a share nine times in ten, but another choice of orbitals often changes a share by 10 to 60% of itself, and typically moves a centre by 0.1 eV, or by 0.3 for an early metal's d and 0.7 for a metal's p."}, "notes": ["Our DFT code projects the states on free atoms' orbitals, made orthogonal by Löwdin's method, and our own script averages over energy, so counts and shares are approximate.", "A shell's centre is the mean energy of the middle 80% of its filled states, over all its element's atoms, and its marks are the means around their 10% and 90% points. Its count includes its share of the bonds, so a formally empty shell has one too.", "Energies are from the valence-band top, and states are counted down to −12 eV, or −17 for Rb 4p and I 5p. A shell may have gaps between its marks, so its centre is a mean and needn't be a level. Weight in a distant band can pull a mark far out, and the centre too.", "The shares of the highest filled and the lowest empty state are means over any states that are degenerate with them. Those within 0.3 eV can differ, since a flatter band nearby can outweigh that state.", "These states are calculated without spin–orbit coupling, which would split I 5p and Rb 4p.", "The remaining notes are on the crystal's structure and ground state.", "r²SCAN+rVV10 puts Cu's and Ag's filled d levels too high, so such a compound's gap is typically 1 to 2 eV too narrow, and can close."], "caution": "Some of these results are doubtful; see the notes after them.", "structure": {"cell": {"a": 8.92, "b": 15.449, "c": 8.919, "beta": 109.48}, "sites": [["Rb", "4i", 0.2474, 0, 0.7508], ["Rb", "8j", 0.2479, 0.1653, 0.2481], ["Ag", "2a", 0, 0, 0], ["I", "2d", 0, 0.5, 0.5], ["I", "4g", 0, 0.3336, 0], ["I", "4h", 0, 0.1678, 0.5]], "relaxed_in": "r²SCAN+rVV10", "starting_structure": "a calculated one from the Alexandria database"}, "values": {"filled_shells": {"Rb 4p": {"electrons_per_atom": 6.0, "centre_eV": -10.95, "lower_mark_eV": -11.0, "upper_mark_eV": -10.8}, "Ag 4d": {"electrons_per_atom": 10.0, "centre_eV": -2.57, "lower_mark_eV": -2.6, "upper_mark_eV": -2.5}, "I 5p": {"electrons_per_atom": 5.7, "centre_eV": -2.03, "lower_mark_eV": -2.4, "upper_mark_eV": -1.8}}, "shares_within_0.3_eV_of_the_valence_band_top_percent": {"I 5p": 6, "the rest": 94}, "shares_within_0.3_eV_of_the_conduction_band_bottom_percent": {"I 5p": 4, "the rest": 96}, "shares_of_the_highest_filled_state_percent": {"I 5p": 7, "the rest": 93}, "shares_of_the_lowest_empty_state_percent": {"I 5p": 4, "the rest": 96}}, "ground_state": {"method": "r²SCAN+rVV10", "program": "our DFT code", "energy_above_hull_meV_per_atom": 52, "magnetic_order": "none"}, "notes_on_the_results": {"notes": ["The highest energy at which Rb 4p holds most of the states is −10.69 eV, and the next band begins 8.05 eV above that.", "The rest of the states lies in shells that aren't named, such as most elements' outer s, or in no orbital, as between the atoms. At the valence-band top and conduction-band bottom it is so large that the named shells are a poor description. Most metals' empty p shells aren't projected on, so their neighbours' counts and shares take in part of that weight."]}, "run_times": {"this_property": ["Our DFT code, r²SCAN+rVV10 single point with density of states (12 atoms, 48 k-points, 448-point k-mesh for the density of states): 95 s on 16 vCPUs (Intel Xeon)."]}}